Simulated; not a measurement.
{"formula": "MgHgSn2As4", "space_group": "I-4", "property": "dielectric response", "method": {"name": "r²SCAN perturbation theory for the field, and r²SCAN+rVV10 finite displacements for the vibrations, at 0 K", "program": "dft", "known_error": "In our tests against measurements, in r²SCAN, electronic permittivities were typically 5% off (81 crystals)."}, "notes": ["The remaining notes are on the crystal's structure and ground state.", "The ground state's two gaps alone don't show whether spin–orbit coupling has inverted the bands."], "caution": "Some of these results are doubtful; see the notes after them.", "structure": {"cell": {"a": 6.095, "c": 11.921}, "sites": [["Mg", "2a", 0, 0, 0], ["Hg", "2c", 0, 0.5, 0.25], ["Sn", "2b", 0, 0, 0.5], ["Sn", "2d", 0, 0.5, 0.75], ["As", "8g", 0.2467, 0.2518, 0.8766]], "relaxed_in": "r²SCAN+rVV10", "starting_structure": "a calculated one from the Open Quantum Materials Database"}, "values": {"static_permittivity": null, "electronic_permittivity": null, "ionic_permittivity": null, "refractive_index": null, "principal_refractive_indices": null, "birefringence": null, "reflectance_below_the_gap": null, "electronic_polarisability_Å3_per_formula_unit": null, "static_permittivity_tensor": null, "electronic_permittivity_tensor": null, "born_charges_e": null, "infrared_active_frequencies_cm-1": null, "permittivity_that_each_adds": null, "other_optical_frequencies_cm-1": null, "highest_polar_longitudinal_frequency_cm-1": null}, "ground_state": {"method": "r²SCAN+rVV10", "program": "dft", "energy_above_hull_meV_per_atom": 13, "magnetic_order": "none"}, "notes_on_the_results": {"notes": ["The numbers that follow are only as calculated, and are too unsure to count as results. In r²SCAN+rVV10 the least direct gap is only 0.17 eV, which is too small for us to rely on the response to a field.", "Electronic permittivity ε∞, with the ions held: 14.43 in the plane of a and b and 14.76 along c, with a mean of 14.54. Well below the gap and above the vibrations, the mean gives a refractive index of 3.813, and the birefringence is 0.044, with the higher index for a field along c. The least direct gap is only 0.17 eV in r²SCAN, whose gaps are usually too narrow, so the electronic permittivity and the figures that follow from it may be too large. In our tests r²SCAN's ε∞ was 7% above measurement in GaAs, but 29% in Cu₂O, whose band edge has d states.", "Born charges in e, as means over directions: Mg +1.81, Hg +2.77, Sn1 +2.48 (principal values +2.27, +2.27 and +2.90), Sn2 +2.49, As −2.39 (principal values −2.57, −2.40 and −2.18).", "Static permittivity, with the ions free and the cell held: 18.7 in the plane of a and b and 18.0 along c, with a mean of 18.5. Of the 3.92 that the ions add to the mean permittivity, 1.08 comes from the vibration at 36 cm⁻¹ (kinetic energy 46% Hg, 31% As and 17% Sn), 0.53 from that at 208 cm⁻¹ (50% As and 44% Sn) and 0.50 from that at 287 cm⁻¹ (74% Mg and 25% As). The polar vibrations' mean frequency, weighted by what each adds and taken over inverse squares, is 62 cm⁻¹.", "Optical vibrations at Γ, without the longitudinal shift, in cm⁻¹: 36* (×2), 42*, 79* (×2), 89*, 147* (×2), 160*, 175, 181, 194, 208* (×2), 211*, 226* (×2), 231*, 287* (×2), 293*. Those marked * are infrared-active. The lowest optical vibration's kinetic energy is 46% Hg, 31% As and 17% Sn, and the highest one's 72% Mg and 27% As. With the field that a long polar wave brings, the highest frequency in any direction is 299 cm⁻¹.", "Spin–orbit coupling more than halves the gap in r²SCAN+rVV10, so these values, which leave it out, may be far off.", "The remaining notes are on the crystal's structure and ground state.", "In r²SCAN+rVV10, a gap as narrow as this crystal's is often half the real one, or less."]}, "run_times": {"this_property": ["r²SCAN+rVV10 finite-difference Γ-point phonons with their ground state (8 atoms, 200 k-points): 2.1 min on 16 vCPUs (AMD EPYC).", "r²SCAN DFPT permittivity and Born charges with their ground state (8 atoms, 200 k-points, 8×8×8 k-mesh for the density and further k-points of its own for the field's response): 3.6 min on 16 vCPUs (Intel Xeon).", "Together these used 91 vCPU-minutes."]}}